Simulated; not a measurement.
{"material": "amorphous Ta₄₀La₃₆Hf₂₄ oxide", "family": "amorphous high-κ oxides", "design": {"base": "Hf", "second": "La", "second_percent": 36, "third": "Ta", "third_percent": 40, "fourth": null, "fourth_percent": 0, "nitrogen": 0}, "nominal_atomic_percent": {"Hf": 7.95, "La": 11.92, "O": 66.89, "Ta": 13.25}, "method": "The learned potential PET-MAD-S 1.6 cooled 6 melts of about 101 atoms (starting temperature 4400 to 4500 K) at 97 to 99 K/ps, with its pressure corrected to DFT's, to 45% of their starting temperature, and then to 300 K in a few ps. r²SCAN+rVV10 then relaxed each glass's atoms and volume at 0 K. Springs kept the hot anions from pairing. So fast a quench leaves more disorder than a real glass has, and the composition may really crystallise or unmix. VASP then calculated the cells in r²SCAN+rVV10 at one k-point, without spin. A cell counts as relaxed if no force is over 0.15 eV/Å. A learned potential proposes how the ions follow a strain or a field, and directions in which it slides are pinned. That can leave one cell's modulus a fifth too high. The moduli are Voigt's averages, an upper bound. Neighbours are counted within 1.32 times the cation's usual distance to its three nearest anions, and their means are over the cations. The mean bond length averages each kind of bond's median. The formation energy is from the elements' crystals and molecules, whose runs had their own cutoff and k-meshes, with no correction. The electrons' responses are plain r²SCAN's. The spectrum is of independent electrons on a finer mesh, with the empty bands raised by HSE06's shift. Tauc's line is fitted where α is 30,000 to 200,000 per cm, and no gap is given where it ends well below the cells' lowest transitions. The index is at 633 nm, from ε∞ in a finite field, with that spectrum's dispersion.", "check_against_measurements": {"summary": "Against measurements on dense films and bulk glasses of oxides and oxynitrides, this method's mean error, and its root-mean-square error in a change, were: density 1% low and 5% (45 cases); Young's modulus 18% low and 21% (29 cases); index 1% high and 3% (34 cases); dielectric constant κ 3% low and 37% (76 cases); Tauc gap 13% low and 23% (31 cases, and 1 with no value). Over amorphous materials of all sorts, they were 1% high and 2% for 50 bond lengths, and 1% high and 13% for 53 coordination numbers. No formation energy or thermal conductivity was compared.", "properties": {"density": {"bar": "met", "least_change_taken_as_resolved": "12%"}, "Young's modulus": {"bar": "missed, with an error in a change of 21% (23% among films), against a bar of 11% and 64% for predicting no change", "least_change_taken_as_resolved": "26%"}, "refractive index": {"bar": "missed, with an error in a change of 4.1% among films, against a bar of 3.5% and 19% for predicting no change", "least_change_taken_as_resolved": "7%"}, "dielectric constant κ": {"bar": "missed, with an error in a change of 37% (45% among films), against a bar of 15% and 90% for predicting no change", "least_change_taken_as_resolved": "57%"}, "Tauc gap": {"bar": "missed, with an error in a change of 23%, against a bar of 9% and 39% for predicting no change", "least_change_taken_as_resolved": "26%"}, "mean bond length": {"bar": "missed, with an error in a change of 2.7% among films, against a bar of 2% and 22% for predicting no change", "least_change_taken_as_resolved": "4%"}, "mean coordination number": {"bar": "missed, with an error in a change of 13% (15% among films), against a bar of 10% and 69% for predicting no change", "least_change_taken_as_resolved": "17%"}}}, "known_limit": "In the comparison with measurements, five of nine films with much La or Zr had a calculated κ of 1.6 to 1.8 times the measured one, though two of LaLuO₃ had a third too little. So a rise in κ that comes from adding either may not be real.", "density_g_per_cm3": {"mean": 7.696, "standard_error": 0.083, "cells": 6}, "youngs_modulus_gpa": {"mean": 86.388, "standard_error": 6.28, "cells": 5}, "refractive_index": {"mean": 2.089, "standard_error": 0.018, "cells": 4}, "static_dielectric_constant": {"mean": 23.126, "standard_error": 1.57, "cells": 4}, "tauc_gap_ev": {"mean": 5.012, "standard_error": 0.031, "cells": 4}, "mean_coordination": {"mean": 6.52, "standard_error": 0.058, "cells": 6}, "mean_bond_length_angstrom": {"mean": 2.223, "standard_error": 0.006, "cells": 6}, "formation_energy_ev_per_atom": {"mean": -3.491, "standard_error": 0.008, "cells": 6}, "reuss_lower_bound_on_youngs_modulus_gpa": 62.502, "neighbours": {"Hf": {"O": {"number": 6.25, "median_distance_angstrom": 2.096}}, "La": {"O": {"number": 7.653, "median_distance_angstrom": 2.503}}, "O": {"Hf": {"number": 0.743, "median_distance_angstrom": 2.096}, "La": {"number": 1.364, "median_distance_angstrom": 2.503}, "Ta": {"number": 1.121, "median_distance_angstrom": 1.967}}, "Ta": {"O": {"number": 5.662, "median_distance_angstrom": 1.967}}}, "spectrum": {"note": "Near and below the gap it includes the defect states that so fast a quench leaves.", "photon_energy_ev": [4.0, 4.5, 5.0, 5.5, 6.0, 6.5, 7.0, 7.5, 8.0], "epsilon_2": [0.0, 0.0, 0.031, 0.471, 1.763, 3.684, 4.876, 5.125, 4.885]}, "notes_on_the_results": {"remarks": ["Cell 2 gave no elastic constants. They came out unstable, which this method's noise can cause.", "HSE06's highest filled and lowest empty levels at Γ, which may be a defect's, lie 5.21, 4.71, 4.72, 4.84 eV apart in the cells. It puts the six levels on each side of the gap 1.08 eV further apart, on average, than r²SCAN does.", "Tauc's line is fitted to the cells' mean r²SCAN spectrum of independent electrons, raised by that much, where α is 30,000 to 200,000 cm⁻¹. α first reaches 10,000 cm⁻¹ at 5.20 eV and 100,000 cm⁻¹ at 5.75 eV.", "The cells' own indices are 2.040, 2.125, 2.089, 2.099, and those cells' mean density is 7.759 g/cm³."]}, "run_times": ["melt and quench on the learned potential PET-MAD-S 1.6 (with VASP's single points, to correct its pressure), 6 runs (97 to 103 atoms): 6,123 to 11,143 s each on 4 vCPUs (AMD EPYC).", "r²SCAN+rVV10 relaxation in VASP, 6 runs (97 to 103 atoms): 510 to 6,084 s each on 16 vCPUs (AMD EPYC).", "r²SCAN response to a field in VASP, 4 runs (97 to 103 atoms): 1,760 to 4,376 s each on 16 vCPUs (AMD EPYC).", "r²SCAN+rVV10 force constants in VASP, 4 runs (97 to 103 atoms): 652 to 1,255 s each on 16 vCPUs (AMD EPYC, Intel Xeon).", "r²SCAN+rVV10 elastic constants in VASP, 5 runs (97 to 103 atoms): 1,685 to 2,225 s each on 16 vCPUs (AMD EPYC, Intel Xeon).", "HSE06 levels in VASP, 4 runs (97 to 103 atoms): 532 to 574 s each on 16 vCPUs (AMD EPYC).", "r²SCAN optical spectrum in VASP, 4 runs (97 to 103 atoms): 1,161 to 1,778 s each on 16 vCPUs (AMD EPYC).", "r²SCAN+rVV10 elastic constants in VASP, with no result: 2,021 s on 16 vCPUs (AMD EPYC)."]}